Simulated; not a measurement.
{"formula": "Ca2AgFeO3Se", "space_group": "P4/nmm", "property": "dielectric response", "method": {"name": "r²SCAN finite displacements for the vibrations and the Born charges, by forces and Berry phases, and PBEsol+U (U = 3.5 eV on Fe) perturbation theory for the electronic permittivity, at 0 K, in its magnetic order and averaged over that order's domains", "program": "dft", "known_error": "In our tests on magnetic insulators, nearly all with a U, PBEsol's electronic permittivity on its own structures was typically 17% above the measured one (17 crystals, whose mean errors ran from 5 to 40%), and in CrN, where it stood in as it does here, both permittivities were about 35% above those of one measured film."}, "notes": ["The indices and the reflectance, at normal incidence, hold well below the gap and above the vibrations, and the polarisability is by Clausius and Mossotti's relation. A single permittivity is a mean over directions, and the single index and the reflectance follow from the mean electronic permittivity. The principal indices are listed lowest first, and the birefringence is their spread.", "Tensors have x along a and y in the plane of a and b, and a Born tensor is that of the atom at its site's listed position, with a row for each direction of the field. An element's sites are numbered in the structure's order.", "The listed frequencies are harmonic, at Γ and transverse, with each degenerate set given once, and a negative one is imaginary. Stability away from Γ wasn't calculated.", "The remaining notes are on the crystal's structure and ground state.", "r²SCAN can choose the wrong magnetic order, or give one to a crystal that really has none."], "caution": "Some of these results are doubtful; see the notes after them.", "structure": {"origin_choice": 2, "cell": {"a": 3.877, "c": 16.014}, "sites": [["Ag", "2a", 0.75, 0.25, 0], ["Ca", "2c", 0.25, 0.25, 0.2136], ["Ca", "2c", 0.25, 0.25, 0.4191], ["Fe", "2c", 0.25, 0.25, 0.6747], ["O", "2c", 0.25, 0.25, 0.5577], ["O", "4f", 0.75, 0.25, 0.3053], ["Se", "2c", 0.25, 0.25, 0.8755]], "relaxed_in": "r²SCAN", "starting_structure": "a calculated one from the Open Quantum Materials Database"}, "values": {"static_permittivity": null, "electronic_permittivity": 6.96, "ionic_permittivity": null, "refractive_index": 2.64, "principal_refractive_indices": [2.57, 2.673, 2.673], "birefringence": 0.103, "reflectance_below_the_gap": 0.203, "electronic_polarisability_Å3_per_formula_unit": 19.1, "static_permittivity_tensor": null, "electronic_permittivity_tensor": [[7.14, 0, 0], [0, 7.14, 0], [0, 0, 6.6]], "born_charges_e": [{"site": "Ag", "mean": 0.98, "tensor": [[1.08, 0, 0], [0, 1.08, 0], [0, 0, 0.77]]}, {"site": "Ca1", "mean": 2.61, "tensor": [[2.59, 0, 0], [0, 2.59, 0], [0, 0, 2.66]]}, {"site": "Ca2", "mean": 2.7, "tensor": [[2.29, 0, 0], [0, 2.29, 0], [0, 0, 3.51]]}, {"site": "Fe", "mean": 3.89, "tensor": [[4.03, 0, 0], [0, 4.03, 0], [0, 0, 3.6]]}, {"site": "O1", "mean": -2.58, "tensor": [[-1.73, 0, 0], [0, -1.73, 0], [0, 0, -4.28]]}, {"site": "O2", "mean": -2.73, "tensor": [[-2.13, 0, 0], [0, -3.84, 0], [0, 0, -2.2]]}, {"site": "Se", "mean": -2.14, "tensor": [[-2.29, 0, 0], [0, -2.29, 0], [0, 0, -1.86]]}], "infrared_active_frequencies_cm-1": [-41, 32, 82, 91, 162, 163, 219, 233, 262, 286, 393, 567, 683], "permittivity_that_each_adds": null, "other_optical_frequencies_cm-1": [44, 48, 70, 118, 133, 167, 179, 190, 223, 245, 245, 249, 287, 302, 454, 567, 685], "highest_polar_longitudinal_frequency_cm-1": 744}, "ground_state": {"method": "r²SCAN", "program": "dft", "energy_above_hull_meV_per_atom": 26, "magnetic_order": "antiferromagnetic"}, "notes_on_the_results": {"notes": ["Those differ slightly, which adds to the error of any difference between the runs, and can by itself fail a check.", "Perturbation theory here doesn't take r²SCAN with spin, so the electronic permittivity is PBEsol+U's, on the same structure. HSE06 gave no electronic permittivity. The response to a field didn't converge with the k-points of our usual mesh, and no finer one was run. So PBEsol stood in for HSE06, with a U of 3.5 eV on Fe. In our tests PBEsol+U's value was 8 to 34% above HSE06's in seven magnets, and 81% in one with a narrow gap, so it doesn't compare well with another crystal's in HSE06.", "The static permittivity is too unsure to count as a result. A vibration at Γ is imaginary, at 41i cm⁻¹, so in r²SCAN the crystal would distort, unless zero-point motion or heat holds it. The ions' response holds only at a minimum. Moving the atoms along the vibration at 41i cm⁻¹ would lower the space group to Aem2 or Pmn2_1, or further, depending on how its components are combined. From the electrons and the real vibrations alone, the static permittivity would be 22.0 in the plane of a and b and 16.9 along c, with a mean of 20.3. That leaves out a polar vibration that came out imaginary or at zero, so a real crystal's value may be far higher for a field along that vibration's dipole.", "The lowest optical vibration's kinetic energy is 59% Ca and 40% O, and the highest one's 88% O and 12% Fe.", "By site, the lowest vibration's kinetic energy is 58% Ca2 and 39% O1.", "The structure's symmetry forbids piezoelectricity.", "For comparison, the crystal was relaxed again and calculated wholly in PBEsol, with a U of 3.5 eV on Fe. Its volume there is 1.9% smaller. Its gap on the k-mesh is then 1.30 eV. That gives a mean electronic permittivity of 6.97 and no firm static one, with the lowest vibration at 73i cm⁻¹. That relaxation, and any run in PBEsol with phonons or Berry phases, count in this record's times, but not in its values.", "A separate calculation in HSE06, on the structure that is given, and free to go on to a finer k-mesh, gave a mean electronic permittivity of 5.44.", "The remaining notes are on the crystal's structure and ground state.", "Without a U, the gap in r²SCAN of a compound with moments on an open d shell can be several times too narrow."]}, "run_times": {"this_property": ["r²SCAN finite-difference Γ-point phonons with their ground state (32 atoms, 32 k-points, spin-polarised): 8.5 min on 16 vCPUs (AMD EPYC).", "r²SCAN single point with Berry-phase polarisation, 21 runs (32 atoms, 72 k-points, spin-polarised): 21 to 77 s each on 16 vCPUs, summing to 17 min.", "HSE06 single point (32 atoms, 16 k-points, spin-polarised): 2.6 min on 16 vCPUs (Intel Xeon).", "HSE06 DFPT permittivity and Born charges with their ground state (32 atoms, 16 k-points, spin-polarised): 42 min on 32 vCPUs (Intel Xeon).", "PBEsol+U single point (32 atoms, 18 k-points, spin-polarised): 49 s on 4 vCPUs (Intel Xeon).", "PBEsol+U single point, 2 runs (32 atoms, 100 k-points, spin-polarised): 26 s each on 16 vCPUs (AMD EPYC).", "PBEsol+U single point with band energies, 4 runs (32 atoms, 100 k-points, spin-polarised): from 22 s (bands at 8 k-points) to 37 s (bands at 38 k-points) on 16 vCPUs (AMD EPYC), summing to 1.9 min.", "PBEsol+U DFPT permittivity and Born charges with their ground state (32 atoms, 16 k-points, spin-polarised): 3.9 min on 16 vCPUs (AMD EPYC).", "PBEsol+U DFPT permittivity and Born charges with their ground state (32 atoms, 50 k-points, further k-points of its own for the field's response, spin-polarised): 6.8 min on 16 vCPUs (Intel Xeon).", "PBEsol+U relaxation (32 atoms, 18 k-points, spin-polarised, 6 steps): 28 s on 16 vCPUs (AMD EPYC).", "PBEsol+U DFPT Γ-point phonons, permittivity and Born charges with their ground state (32 atoms, 50 k-points, further k-points of its own for the field's response, spin-polarised): 8.9 min on 16 vCPUs (AMD EPYC).", "Together these used 36 vCPU-hours."]}}